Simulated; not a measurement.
{"formula": "BaAg2SnS4", "space_group": "I222", "property": "an insulator's band gap by Slater's half-occupation idea, a semilocal stand-in for GW", "method": {"name": "the DFT-1/2 method, starting from the crystal as relaxed in r²SCAN", "program": "VASP 6.6.1; Quantum ESPRESSO 7.5 for the free atoms' tabulated potentials", "run_in": "PBEsol-1/2", "in_general": "Ferreira, Marques and Teles's method (2008) adds to PBEsol the change in an atom's potential on losing half an electron, cut off to give the widest gap. It is self-consistent, without spin–orbit coupling. Against Tran and Blaha's measured gaps (2017), ours average 0.3 eV too wide for 32 semiconductors (at worst 1.0), and too narrow for five wide-gap oxides (0.5), seven wide-gap halides (1.0), and copper(I) oxide and halides (0.9). Quantum ESPRESSO's atomic code gives that change in the potential, and VASP the levels. Our own scripts trim the change, add it to the PAW data, choose the shells and radii, and find the band edges.", "caveats": ["Its base functional and its rule for d shells were kept here partly because the alternatives overshot measured gaps further, and this crystal may have been among those compared."]}, "structure": {"cell": {"a": 6.862, "b": 7.232, "c": 8.188}, "sites": [["Ag", "4i", 0, 0, 0.3134], ["Ba", "2b", 0.5, 0, 0], ["Sn", "2d", 0, 0.5, 0], ["S", "8k", 0.2031, 0.3088, 0.1701]], "relaxed_in": "r²SCAN", "starting_structure": "a measured one from the Crystallography Open Database"}, "values": {"band_gap_in_PBEsol-1/2_in_eV": 1.51, "excess_of_the_least_direct_gap_over_the_band_gap_in_PBEsol-1/2_in_eV": 0.52}, "notes_on_the_results": {"notes": ["Band gap in PBEsol-1/2, by VASP, on the structure that r²SCAN gave: 1.51 eV, indirect, from the zone-boundary point k = (0, 0, 1) to Γ. The least direct gap is 2.03 eV, at the zone-boundary point k = (0, 0, 1). Here k is in the reciprocal axes of the conventional cell.", "In plain PBEsol, the valence top's projection on the atoms' orbitals is 52% S p and 43% Ag d. Half an electron was taken from each of S 3p and Ag 4d.", "The radii were scanned on a coarser k-mesh, where plain PBEsol gives a gap of 0.36 eV. With S 3p's potential cut off at 1.59, 1.86 and 2.18 Å, the gap is 1.41, 1.51 and 1.41 eV, against 0.76 without it, so 1.86 Å was taken. With Ag 4d's potential cut off at 1.15, 1.34 and 1.57 Å, the gap is 1.46, 1.51 and 1.47 eV, against 0.83 without it, so 1.35 Å was taken, at the peak of a curve through those.", "With the correction, the projection is 56% S p and 41% Ag d at the valence top, and 30% S p, 28% Sn s and 23% S s at the conduction bottom.", "Band gap in r²SCAN itself, by our DFT code in the ground state: 0.82 eV, indirect, from the zone-boundary point k = (0, 0, 1) to Γ."]}, "run_times": {"this_calculation": ["VASP, PBEsol-1/2 ground state and band-edge search, with the coarser runs that choose the correction (8 atoms, 96 k-points): 3.9 min on 16 vCPUs (Intel Xeon)."]}}